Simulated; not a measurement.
{"material": "NiAl(110) on MoB(112) (α-MoB structure)", "family": "metal films on borides", "design": {"metal": "NiAl(110)", "substrate": "MoB(112)"}, "interface": "NiAl(110) on MoB(112) (α-MoB structure)", "metal_structure": "caesium chloride", "model": "A clean film on a clean face, at 0 K. It is strained to a common cell with at least six of its atoms to a layer, and never to a smaller one or a multiple of that, even where the two lattices match, so it usually meets the face at many different sites. The work of adhesion is the work to part them, or twice the metal's surface energy if that is less. The contact angle follows from it by the Young–Dupré equation.", "method": "r²SCAN+rVV10 with PAW at 450 eV, in the DFT code. The learned potential PET-MAD searched for the face's reconstruction and the film's placing, and DFT relaxed the lowest that it found, with the ceramic's lower half held and the film's outer layers rigid. There is no dipole correction. Each material's crystal and surface energy, and an insulator's band edges, were calculated once beforehand, and aren't among this design's timed runs.", "check_against_measurements": {"summary": "The work of adhesion was compared with published wetting, mostly read at second hand (Samsonov 1973, Passerone 2006 and 2007, and others). Nearly all is of liquid drops, whose works were divided by 0.78, the median ratio of the liquids' measured tensions to the calculated surface energies. On 18 pairs, changes were 1.21 J/m² off, against 1.36 for predicting none. All 18 were calculated to wet fully, though 13 were measured at over 90°, perhaps on oxidised faces. Each value is then twice the metal's surface energy, whatever the substrate. With one disputed pair, Cu on TiB₂, the method is no better than predicting no change. The height is unchecked. Those pairs are all on TiB₂, ZrB₂ and HfB₂, so the other borides are unchecked, as are films of Sb, Bi and compounds.", "properties": {"work of adhesion": {"bar": "missed, with an error in a change of 1.21 J/m² where at most 0.45 was allowed, and 55% of signs right where 80% were needed", "least_change_taken_as_resolved": "1.3 J/m²"}}}, "warnings": ["The film is perfectly ordered, and none of its elements is let gather at a face. Its contact angle is only formal."], "work_of_adhesion_J_per_m2": 3.49, "work_to_part_J_per_m2": 3.49, "work_to_part_before_sides_relax_J_per_m2": 4.84, "work_to_part_by_PET_MAD_J_per_m2": 2.94, "given_back_as_sides_relax_J_per_m2": {"film": 1.01, "ceramic": 0.34}, "contact_angle_degrees": 41, "metal_surface_energy_J_per_m2": 2.0, "ceramic_surface_energy_mean_of_both_faces_J_per_m2": 3.06, "first_layer_above_highest_ceramic_atom_angstrom": 1.62, "first_layer_to_nearest_ceramic_atom": {"Al–B": {"least_angstrom": 2.26, "mean_angstrom": 2.49, "film_atoms": 10, "film_atoms_near_the_least": 7, "near_means_within_angstrom": 0.35}, "Al–Mo": {"least_angstrom": 2.49, "mean_angstrom": 2.63, "film_atoms": 10, "film_atoms_near_the_least": 10, "near_means_within_angstrom": 0.35}, "Ni–B": {"least_angstrom": 1.97, "mean_angstrom": 2.22, "film_atoms": 10, "film_atoms_near_the_least": 8, "near_means_within_angstrom": 0.35}, "Ni–Mo": {"least_angstrom": 2.5, "mean_angstrom": 2.72, "film_atoms": 10, "film_atoms_near_the_least": 9, "near_means_within_angstrom": 0.35}}, "in_the_top_angstrom_of_a_cell_of_the_bare_face": "4 B and 4 Mo", "area_angstrom2": 115.5, "film_principal_strains": [0.0282, -0.0273], "angle_as_laid_between_film_shortest_in_plane_bond_and_face_shortest_repeat_degrees": 10.2, "k_mesh": [3, 2, 1], "crystals": ["MoB is indexed in I41/amd, with a = 3.111 Å, c = 16.931 Å, as DFT relaxed it. It started from the Crystallography Open Database's entry 9008953, which PET-MAD relaxed first.", "NiAl is indexed in Pm-3m, with a = 2.857 Å, as DFT relaxed it. It started from the Crystallography Open Database's entry 9008802, which PET-MAD relaxed first."], "structure_relaxed_by_PET_MAD": {"cell_angstrom": [[4.4, 8.747, 0.0], [-8.8, 8.747, 0.0], [0.0, 0.0, 26.146]], "elements": ["B", "B", "B", "B", "B", "B", "Mo", "Mo", "Mo", "Mo", "Mo", "Mo", "Mo", "Mo", "Mo", "Mo", "Mo", "Mo", "B", "B", "B", "B", "B", "B", "B", "B", "B", "B", "B", "B", "Mo", "Mo", "Mo", "Mo", "Mo", "Mo", "Mo", "Mo", "Mo", "Mo", "Mo", "Mo", "B", "B", "B", "B", "B", "B", "B", "B", "B", "B", "B", "B", "Mo", "Mo", "Mo", "Mo", "Mo", "Mo", "Mo", "Mo", "Mo", "Mo", "Mo", "Mo", "B", "B", "B", "B", "B", "B", "B", "B", "B", "B", "B", "B", "Mo", "Mo", "Mo", "Mo", "Mo", "Mo", "Mo", "Mo", "Mo", "Mo", "Mo", "Mo", "B", "B", "B", "B", "B", "B", "Al", "Al", "Al", "Al", "Al", "Al", "Al", "Al", "Al", "Al", "Ni", "Ni", "Ni", "Ni", "Ni", "Ni", "Ni", "Ni", "Ni", "Ni", "Al", "Al", "Al", "Al", "Al", "Al", "Al", "Al", "Al", "Al", "Ni", "Ni", "Ni", "Ni", "Ni", "Ni", "Ni", "Ni", "Ni", "Ni", "Al", "Al", "Al", "Al", "Al", "Al", "Al", "Al", "Al", "Al", "Ni", "Ni", "Ni", "Ni", "Ni", "Ni", "Ni", "Ni", "Ni", "Ni", "Al", "Al", "Al", "Al", "Al", "Al", "Al", "Al", "Al", "Al", "Ni", "Ni", "Ni", "Ni", "Ni", "Ni", "Ni", "Ni", "Ni", "Ni"], "positions_angstrom": [[-5.514, 6.449, 5.5], [-5.514, 15.196, 5.5], [-1.114, 6.449, 5.5], [-4.388, 10.822, 5.5], [0.013, 2.076, 5.5], [0.013, 10.822, 5.5], [-2.19, 11.414, 5.799], [-6.59, 11.414, 5.799], [-2.19, 2.667, 5.799], [-3.31, 15.786, 5.798], [1.09, 7.04, 5.798], [-3.31, 7.04, 5.798], [-1.107, 8.787, 6.126], [-5.507, 8.787, 6.126], [3.294, 8.787, 6.126], [-4.393, 13.161, 6.125], [0.007, 4.414, 6.125], [-4.393, 4.414, 6.125], [-2.172, 13.824, 5.868], [2.228, 5.077, 5.868], [-2.172, 5.077, 5.868], [-3.328, 9.451, 5.869], [-7.728, 9.451, 5.869], [1.072, 9.451, 5.869], [-3.306, 14.566, 7.602], [1.094, 5.819, 7.602], [-3.306, 5.819, 7.602], [-2.195, 10.192, 7.602], [-6.595, 10.192, 7.602], [2.205, 10.192, 7.602], [-4.374, 10.866, 7.812], [0.027, 2.12, 7.812], [0.027, 10.866, 7.812], [-5.528, 6.493, 7.812], [-5.528, 15.239, 7.812], [-1.127, 6.493, 7.812], [-7.7, 8.232, 8.207], [1.1, 8.232, 8.207], [-3.3, 8.232, 8.207], [-2.2, 12.606, 8.207], [-6.6, 12.606, 8.207], [-2.2, 3.859, 8.207], [-4.4, 13.287, 8.384], [-0.0, 4.54, 8.384], [-4.4, 4.54, 8.384], [-1.1, 8.913, 8.384], [-5.5, 8.913, 8.384], [3.3, 8.913, 8.384], [-1.097, 14.008, 9.738], [-5.506, 14.01, 9.773], [-1.106, 5.263, 9.764], [-4.396, 9.645, 9.747], [-0.002, 0.871, 9.747], [0.002, 9.641, 9.777], [-2.185, 10.339, 9.915], [-6.6, 10.323, 9.896], [2.206, 10.325, 9.921], [-3.308, 14.696, 9.919], [1.086, 5.948, 9.926], [-3.296, 5.948, 9.923], [-5.503, 7.687, 10.337], [3.287, 7.646, 10.344], [-1.111, 7.686, 10.383], [-4.396, 12.062, 10.357], [-0.001, 3.299, 10.344], [0.026, 12.062, 10.357], [-2.203, 12.763, 10.518], [-6.598, 12.749, 10.532], [-2.189, 4.006, 10.545], [-7.705, 8.33, 10.537], [1.082, 8.374, 10.542], [-3.303, 8.399, 10.53], [-3.302, 13.458, 12.005], [1.088, 4.676, 11.92], [-3.299, 4.713, 12.008], [-2.212, 9.077, 11.878], [-6.614, 9.062, 11.859], [2.192, 9.037, 11.835], [-4.406, 9.845, 12.028], [0.009, 0.987, 12.017], [0.014, 9.796, 12.116], [-1.084, 14.176, 12.0], [-5.522, 14.11, 12.11], [-1.103, 5.412, 12.08], [-3.26, 15.782, 12.439], [1.038, 7.109, 12.396], [-3.385, 7.14, 12.366], [-2.171, 11.542, 12.363], [-6.614, 11.455, 12.354], [-2.153, 2.744, 12.413], [-4.341, 12.166, 12.771], [0.005, 3.341, 12.647], [0.026, 12.126, 12.667], [-5.525, 7.868, 12.658], [3.304, 7.636, 12.676], [-1.145, 7.71, 12.834], [-1.273, 20.894, 14.638], [-4.163, 16.778, 14.608], [-2.268, 24.057, 14.649], [-4.525, 19.456, 14.511], [-8.538, 17.488, 14.626], [-5.884, 21.784, 14.599], [-9.651, 20.009, 14.641], [-7.266, 24.449, 14.802], [-2.152, 13.71, 14.426], [0.005, 18.107, 14.669], [-3.333, 11.579, 14.67], [-0.99, 15.812, 14.481], [-4.462, 14.367, 14.695], [-2.267, 18.023, 13.864], [-6.345, 17.799, 13.79], [-3.397, 22.025, 13.98], [-7.334, 19.749, 14.756], [-4.868, 23.993, 14.64], [-8.25, 22.203, 14.144], [-6.559, 26.737, 13.848], [-3.878, 12.998, 16.623], [-1.744, 17.36, 16.497], [-5.148, 15.672, 16.742], [-2.954, 20.083, 16.656], [-6.474, 18.225, 16.461], [-4.245, 22.63, 16.568], [-7.849, 20.991, 16.631], [-5.626, 25.31, 16.672], [-9.148, 23.445, 16.567], [-6.947, 27.815, 16.596], [-0.563, 19.548, 16.624], [-2.754, 15.166, 16.523], [-1.88, 22.288, 16.541], [-4.075, 17.956, 16.663], [-7.651, 16.108, 16.696], [-5.397, 20.428, 16.628], [-8.886, 18.765, 16.677], [-6.641, 23.082, 16.614], [-10.301, 21.284, 16.643], [-8.117, 25.672, 16.697], [-1.22, 20.91, 18.626], [-3.42, 16.537, 18.626], [-2.54, 23.534, 18.626], [-4.74, 19.161, 18.626], [-8.261, 17.411, 18.626], [-6.06, 21.785, 18.626], [-9.581, 20.035, 18.626], [-7.381, 24.409, 18.626], [-2.1, 13.913, 18.626], [0.1, 18.286, 18.626], [-3.2, 11.726, 18.626], [-1.0, 16.099, 18.626], [-4.52, 14.35, 18.626], [-2.32, 18.723, 18.626], [-5.84, 16.974, 18.626], [-3.64, 21.347, 18.626], [-7.16, 19.598, 18.626], [-4.96, 23.971, 18.626], [-8.481, 22.222, 18.626], [-6.28, 26.595, 18.626], [-3.86, 13.038, 20.646], [-1.66, 17.411, 20.646], [-5.18, 15.662, 20.646], [-2.98, 20.035, 20.646], [-6.5, 18.286, 20.646], [-4.3, 22.659, 20.646], [-7.821, 20.91, 20.646], [-5.62, 25.283, 20.646], [-9.141, 23.534, 20.646], [-6.94, 27.907, 20.646], [-0.56, 19.598, 20.646], [-2.76, 15.225, 20.646], [-1.88, 22.222, 20.646], [-4.08, 17.849, 20.646], [-7.601, 16.099, 20.646], [-5.4, 20.473, 20.646], [-8.921, 18.723, 20.646], [-6.721, 23.097, 20.646], [-10.241, 21.347, 20.646], [-8.041, 25.721, 20.646]]}, "structure_relaxed_by_DFT": {"cell_angstrom": [[4.4, 8.747, 0.0], [-8.8, 8.747, 0.0], [0.0, 0.0, 26.146]], "elements": ["B", "B", "B", "B", "B", "B", "Mo", "Mo", "Mo", "Mo", "Mo", "Mo", "Mo", "Mo", "Mo", "Mo", "Mo", "Mo", "B", "B", "B", "B", "B", "B", "B", "B", "B", "B", "B", "B", "Mo", "Mo", "Mo", "Mo", "Mo", "Mo", "Mo", "Mo", "Mo", "Mo", "Mo", "Mo", "B", "B", "B", "B", "B", "B", "B", "B", "B", "B", "B", "B", "Mo", "Mo", "Mo", "Mo", "Mo", "Mo", "Mo", "Mo", "Mo", "Mo", "Mo", "Mo", "B", "B", "B", "B", "B", "B", "B", "B", "B", "B", "B", "B", "Mo", "Mo", "Mo", "Mo", "Mo", "Mo", "Mo", "Mo", "Mo", "Mo", "Mo", "Mo", "B", "B", "B", "B", "B", "B", "Al", "Al", "Al", "Al", "Al", "Al", "Al", "Al", "Al", "Al", "Ni", "Ni", "Ni", "Ni", "Ni", "Ni", "Ni", "Ni", "Ni", "Ni", "Al", "Al", "Al", "Al", "Al", "Al", "Al", "Al", "Al", "Al", "Ni", "Ni", "Ni", "Ni", "Ni", "Ni", "Ni", "Ni", "Ni", "Ni", "Al", "Al", "Al", "Al", "Al", "Al", "Al", "Al", "Al", "Al", "Ni", "Ni", "Ni", "Ni", "Ni", "Ni", "Ni", "Ni", "Ni", "Ni", "Al", "Al", "Al", "Al", "Al", "Al", "Al", "Al", "Al", "Al", "Ni", "Ni", "Ni", "Ni", "Ni", "Ni", "Ni", "Ni", "Ni", "Ni"], "positions_angstrom": [[-5.514, 6.449, 5.5], [-5.514, 15.196, 5.5], [-1.114, 6.449, 5.5], [-4.388, 10.822, 5.5], [0.013, 2.076, 5.5], [0.013, 10.822, 5.5], [-2.19, 11.414, 5.799], [-6.59, 11.414, 5.799], [-2.19, 2.667, 5.799], [-3.31, 15.786, 5.798], [1.09, 7.04, 5.798], [-3.31, 7.04, 5.798], [-1.107, 8.787, 6.126], [-5.507, 8.787, 6.126], [3.294, 8.787, 6.126], [-4.393, 13.161, 6.125], [0.007, 4.414, 6.125], [-4.393, 4.414, 6.125], [-2.172, 13.824, 5.868], [2.228, 5.077, 5.868], [-2.172, 5.077, 5.868], [-3.328, 9.451, 5.869], [-7.728, 9.451, 5.869], [1.072, 9.451, 5.869], [-3.306, 14.566, 7.602], [1.094, 5.819, 7.602], [-3.306, 5.819, 7.602], [-2.195, 10.192, 7.602], [-6.595, 10.192, 7.602], [2.205, 10.192, 7.602], [-4.374, 10.866, 7.812], [0.027, 2.12, 7.812], [0.027, 10.866, 7.812], [-5.528, 6.493, 7.812], [-5.528, 15.239, 7.812], [-1.127, 6.493, 7.812], [-7.7, 8.232, 8.207], [1.1, 8.232, 8.207], [-3.3, 8.232, 8.207], [-2.2, 12.606, 8.207], [-6.6, 12.606, 8.207], [-2.2, 3.859, 8.207], [-4.4, 13.287, 8.384], [0.0, 4.54, 8.384], [-4.4, 4.54, 8.384], [-1.1, 8.913, 8.384], [-5.5, 8.913, 8.384], [3.3, 8.913, 8.384], [-1.089, 14.009, 9.727], [-5.502, 14.01, 9.759], [-1.103, 5.263, 9.743], [-4.394, 9.647, 9.736], [-0.001, 0.877, 9.737], [0.0, 9.644, 9.756], [-2.188, 10.334, 9.891], [-6.601, 10.323, 9.875], [2.208, 10.326, 9.889], [-3.296, 14.7, 9.888], [1.091, 5.943, 9.9], [-3.289, 5.945, 9.895], [-5.495, 7.687, 10.345], [3.3, 7.651, 10.342], [-1.106, 7.685, 10.375], [-4.398, 12.061, 10.354], [-0.004, 3.3, 10.347], [0.02, 12.062, 10.355], [-2.205, 12.765, 10.497], [-6.602, 12.755, 10.517], [-2.2, 4.01, 10.528], [-7.692, 8.336, 10.517], [1.091, 8.377, 10.522], [-3.293, 8.396, 10.521], [-3.301, 13.462, 12.004], [1.104, 4.674, 11.933], [-3.286, 4.71, 12.011], [-2.206, 9.064, 11.885], [-6.616, 9.066, 11.851], [2.191, 9.04, 11.825], [-4.406, 9.844, 11.995], [0.004, 0.984, 12.006], [0.005, 9.794, 12.07], [-1.084, 14.168, 11.978], [-5.505, 14.12, 12.066], [-1.072, 5.412, 12.025], [-3.266, 15.786, 12.409], [1.045, 7.111, 12.372], [-3.385, 7.144, 12.356], [-2.167, 11.542, 12.346], [-6.603, 11.463, 12.335], [-2.151, 2.742, 12.393], [-4.347, 12.168, 12.765], [0.007, 3.362, 12.66], [0.022, 12.133, 12.678], [-5.523, 7.884, 12.665], [3.32, 7.636, 12.684], [-1.141, 7.737, 12.805], [-1.256, 20.884, 14.61], [-4.148, 16.793, 14.566], [-2.268, 24.071, 14.613], [-4.566, 19.468, 14.482], [-8.527, 17.501, 14.59], [-5.904, 21.815, 14.545], [-9.642, 20.003, 14.615], [-7.29, 24.447, 14.786], [-2.154, 13.699, 14.406], [0.012, 18.077, 14.622], [-3.33, 11.566, 14.626], [-1.018, 15.802, 14.445], [-4.46, 14.357, 14.648], [-2.262, 18.047, 13.857], [-6.345, 17.786, 13.783], [-3.392, 22.011, 14.02], [-7.301, 19.766, 14.727], [-4.886, 24.011, 14.566], [-8.314, 22.213, 14.191], [-6.528, 26.738, 13.877], [-3.876, 12.996, 16.563], [-1.749, 17.363, 16.439], [-5.137, 15.683, 16.686], [-2.952, 20.1, 16.585], [-6.461, 18.22, 16.401], [-4.238, 22.639, 16.495], [-7.845, 21.01, 16.573], [-5.632, 25.327, 16.598], [-9.14, 23.442, 16.514], [-6.944, 27.802, 16.527], [-0.555, 19.545, 16.588], [-2.74, 15.16, 16.472], [-1.88, 22.308, 16.47], [-4.068, 17.973, 16.619], [-7.658, 16.119, 16.657], [-5.402, 20.441, 16.591], [-8.869, 18.779, 16.641], [-6.623, 23.088, 16.58], [-10.297, 21.281, 16.595], [-8.137, 25.682, 16.667], [-1.22, 20.915, 18.564], [-3.421, 16.542, 18.564], [-2.541, 23.539, 18.564], [-4.741, 19.166, 18.564], [-8.261, 17.416, 18.564], [-6.061, 21.79, 18.564], [-9.581, 20.04, 18.564], [-7.381, 24.414, 18.564], [-2.101, 13.918, 18.564], [0.1, 18.291, 18.564], [-3.201, 11.731, 18.564], [-1.0, 16.104, 18.564], [-4.521, 14.355, 18.564], [-2.32, 18.728, 18.564], [-5.841, 16.979, 18.564], [-3.641, 21.352, 18.564], [-7.161, 19.603, 18.564], [-4.961, 23.976, 18.564], [-8.481, 22.227, 18.564], [-6.281, 26.6, 18.564], [-3.861, 13.043, 20.584], [-1.66, 17.416, 20.584], [-5.181, 15.667, 20.584], [-2.981, 20.04, 20.584], [-6.501, 18.291, 20.584], [-4.301, 22.664, 20.584], [-7.821, 20.915, 20.584], [-5.621, 25.288, 20.584], [-9.141, 23.539, 20.584], [-6.941, 27.912, 20.584], [-0.56, 19.603, 20.584], [-2.761, 15.23, 20.584], [-1.881, 22.227, 20.584], [-4.081, 17.854, 20.584], [-7.601, 16.104, 20.584], [-5.401, 20.478, 20.584], [-8.921, 18.728, 20.584], [-6.721, 23.102, 20.584], [-10.241, 21.352, 20.584], [-8.041, 25.726, 20.584]]}, "run_times": ["search of a film's placings with PET-MAD (176 atoms): 195 s on 16 vCPUs (AMD EPYC).", "r²SCAN+rVV10 relaxation of a slab, 5 runs (80 to 176 atoms): 58 to 1,085 s each on 16 vCPUs (AMD EPYC, Intel Xeon)."]}